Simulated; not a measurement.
{"formula": "La2Cu2O5", "space_group": "Pbam", "property": "pair of antisites", "of": {"defect": "Cu and La on each other's sites", "ends_as": "another defect, in which an exchanged atom lies far from the site that it was given", "charge": 0}, "method": {"name": "r²SCAN supercell, relaxed in a fixed cell", "program": "dft", "known_error": "It wasn't checked against measurement; in seven tests a larger cell changed it by up to 0.34 eV, and may change it by more where the two atoms aren't neighbours or leave their sites."}, "notes": ["Those differ slightly, which adds to the error of any difference between the runs, and can by itself fail a check.", "Two nearby atoms of unlike elements, from among Cu and La, were exchanged in an antiferromagnetic supercell of 72 atoms that repeats every 9.5 Å, and all atoms were relaxed in the fixed cell.", "Only the neutral defect was calculated, though in a crystal with a gap a charged one may cost less.", "The remaining notes are on the crystal's structure and ground state.", "r²SCAN can choose the wrong magnetic order, or give one to a crystal that really has none."], "caution": "Some of these results are doubtful; see the notes after them.", "values": {"energy_to_exchange_two_nearby_atoms_eV": 3.5}, "structure": {"cell": {"a": 5.473, "b": 10.503, "c": 3.883}, "sites": [["La", "4g", 0.193, 0.1382, 0], ["Cu", "4h", 0.2056, 0.3945, 0.5], ["O", "2b", 0, 0, 0.5], ["O", "4g", 0.2139, 0.3964, 0], ["O", "4h", 0.0766, 0.7113, 0.5]], "relaxed_in": "r²SCAN", "starting_structure": "a measured one from the Crystallography Open Database"}, "ground_state": {"method": "r²SCAN", "program": "dft", "energy_above_hull_meV_per_atom": 13, "magnetic_order": "antiferromagnetic"}, "notes_on_the_results": {"notes": ["The cheapest pair is Cu–La (3.26 Å), whose exchange takes 3.50 eV.", "The exchanged Cu ends 1.1 Å from the site that it was given, so the energy is that of what the swap turns into, and not of a plain pair of antisites. The distances that shorten by 0.4 Å or more, to under 3.6 Å, are 1 Cu–La from 3.61 to 2.85 Å, 1 La–O from 2.87 to 2.43 Å, 1 La–O from 3.40 to 2.59 Å, 2 Cu–O from 2.44 to 1.93 Å, 1 La–O from 3.72 to 2.70 Å, 1 Cu–O from 2.72 to 1.98 Å and 6 more, which may include new bonds. Besides, 1 Cu and 1 La move by 0.7 to 1.1 Å.", "The exchanged atoms' moments: Cu +0.6 μB, against +0.5 on its own site. Each is counted in a sphere whose size follows the atom's shortest bond, so part of a change can come from that. The crystal's gap in r²SCAN is 0.87 eV, and the swap leaves no level deep in it, and no free electrons or holes.", "A learned potential (PET-OMat) gave DFT its first guesses. It finds the crystal itself ready to distort, which may be its own error, so it didn't look for other minima, and one may be lower. Also relaxed: Cu–La (3.32 Å), 0.84 eV higher; Cu–La (3.43 Å), 1.01 eV higher.", "The remaining notes are on the crystal's structure and ground state.", "Without a U, the gap in r²SCAN of a compound with moments on an open d shell can be several times too narrow."]}, "run_times": {"this_property": ["The learned potential PET-OMat, relaxations of a supercell with an antisite pair (72 atoms, 3 defect positions): 50 s on 16 vCPUs (AMD EPYC).", "r²SCAN relaxation in a fixed cell (72 atoms, 16 k-points, spin-polarised, 9 steps): 30 min on 16 vCPUs (AMD EPYC).", "r²SCAN single point, 7 runs (spin-polarised): from 14 s (36 atoms, 32 k-points) to 3.9 min (72 atoms, 48 k-points) on 16 vCPUs (AMD EPYC), summing to 15 min.", "r²SCAN relaxation in a fixed cell, 4 runs (72 atoms, 16 k-points, spin-polarised): from 2.0 min (5 steps) to 5.3 min (11 steps) on 16 vCPUs (AMD EPYC), summing to 14 min.", "Together these used 16 vCPU-hours.", "Its runs, timed or not, include those on the perfect crystal."]}}